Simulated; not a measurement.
{"formula": "CdSO4", "space_group": "Pmn2_1", "property": "spin–orbit splittings at the band edges", "method": {"name": "r²SCAN with spin–orbit coupling", "program": "dft", "known_error": "In our tests on 11 semiconductors with no atom heavier than tellurium, r²SCAN's split-off energies were typically 5% under the measured ones (in Carrier and Wei, arXiv:cond-mat/0403409), while its gaps are usually too narrow, and its spin splittings have had only one test against measurement (Sakano et al., arXiv:1205.3005)."}, "notes": ["The bands, and so the gap, were made self-consistent with spin–orbit coupling, with no atom moved.", "Coordinates of k are in the reciprocal axes of the conventional cell.", "The remaining notes are on the crystal's structure and ground state.", "The gap in r²SCAN is typically 20 to 30% too narrow, by our tests."], "structure": {"cell": {"a": 6.578, "b": 4.712, "c": 4.741}, "sites": [["Cd", "2a", 0, 0.1389, 0], ["S", "2a", 0, 0.666, 0.478], ["O", "2a", 0, 0.3593, 0.4181], ["O", "2a", 0, 0.7005, 0.7879], ["O", "4b", 0.1796, 0.8066, 0.3478]], "relaxed_in": "r²SCAN", "starting_structure": "a measured one from the Crystallography Open Database"}, "values": {"r²SCAN_gap_without_the_coupling_eV": 4.0, "r²SCAN_gap_with_the_coupling_eV": 4.0, "valence_top_at": "zone-boundary point k = (0, 0.5, 0)", "conduction_bottom_at": "Γ", "valence_spin_splitting_meV": 0, "valence_spin_splitting_coefficient_α_eV_Å": "under 0.05", "conduction_spin_splitting_meV": 0, "conduction_spin_splitting_coefficient_α_eV_Å": "under 0.05"}, "ground_state": {"method": "r²SCAN", "program": "dft", "energy_above_hull_meV_per_atom": 0, "magnetic_order": "none"}, "notes_on_the_results": {"notes": ["Without the coupling, neither edge is a threefold level that lies clear of the other bands, so no split-off energy is given.", "Spins at the valence edge: the band's two branches lie within 1 meV of each other. Near the zone-boundary point k = (0, 0.5, 0) they have no splitting that is linear in k, or one with a coefficient under 0.05 eV Å. The fit gives about 0.010, which is too small to be resolved here.", "Spins at the conduction edge: the band's two branches lie within 1 meV of each other. Near Γ they have no splitting that is linear in k, or one with a coefficient under 0.05 eV Å. The fit gives about 0.012, which is too small to be resolved here."]}, "run_times": {"this_property": ["r²SCAN+SOC single point with band energies (12 atoms, 72 k-points, with a search for the band edges over many further k-points): 24 s on 16 vCPUs (AMD EPYC)."]}}